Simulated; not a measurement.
{"formula": "HfO2", "space_group": "Pnma", "property": "point defect", "of": {"defect": "C on O's site", "site": ["O", "4c", 0.4775, 0.25, 0.8404]}, "method": {"name": "r²SCAN supercell at one k-point, searched from several starting structures in PBEsol, relaxed in VASP, given its energies by single points in our DFT code, corrected for its size, and set against HSE06's band edges", "program": "VASP 6.6.1 for the supercells' structures, with our DFT code for their energies, our DFT code for the band edges and the permittivity, and pydefect 0.10.1 for the correction", "known_error": "Twenty-four acceptors' levels were 0.26 eV from measured ones on average, and mostly too deep; formation energies were 0.5 eV off for Schottky and Frenkel pairs, nearly all in halides, and a like calculation of neutral oxygen vacancies was 0.8 eV off. All those tests but the oxygen vacancies' had VASP's energies for the supercells, and not our DFT code's. The cells weren't relaxed again in our DFT code, which would usually change the energies only slightly."}, "notes": ["No charge more positive than +4 was calculated, though it may reach one, so a level may be missing, and the formation energy too high. Only the nearest neighbours are listed, so longer bonds may be left out. HSE06 often makes so wide a gap too narrow, by a few tenths of an eV or, in the widest, by over 2 eV, so levels may lie further from one edge or both than is given, and one just inside the true gap may be missed. The edges' error also passes into the formation energies of charged states, and of those with a shallow or localised carrier.", "The remaining notes are on the crystal's structure and ground state.", "The gap in r²SCAN is typically 20 to 30% too narrow, by our tests."], "caution": "Some of these results are doubtful; see the notes after them.", "values": {"host_band_gap_eV": 4.98, "stable_charges": null, "transition_levels": [{"charges": "+4/+2", "above_valence_band_eV": 1.93, "below_conduction_band_eV": 3.05}, {"charges": "+2/0", "above_valence_band_eV": null, "below_conduction_band_eV": null}, {"charges": "0/-1", "above_valence_band_eV": null, "below_conduction_band_eV": null}, {"charges": "-1/-2", "above_valence_band_eV": 3.21, "below_conduction_band_eV": 1.76}], "formation_energy_with_fermi_level_at_valence_band_top_eV": {"+4": -5.39, "+3": -3.31, "+2": -1.53, "+1": null, "0": null, "-1": 6.83, "-2": 10.04}, "formation_energy_with_fermi_level_in_mid_gap_eV": null, "growth_for_these_energies": {"favours_the_defect": "most", "chemical_potentials_from_elements_at_0_K_eV": {"C": 0.0, "O": -4.44}, "in_equilibrium_with": ["elemental C", "solid HfC from the Materials Project"]}, "unpaired_electrons": {"+4": 0, "+2": 0, "0": 0, "-1": 1, "-2": 0}}, "structure": {"cell": {"a": 5.541, "b": 3.317, "c": 6.468}, "sites": [["Hf", "4c", 0.2479, 0.25, 0.109], ["O", "4c", 0.3602, 0.25, 0.4244], ["O", "4c", 0.4775, 0.25, 0.8404]], "relaxed_in": "r²SCAN", "starting_structure": "a calculated one from the Materials Project"}, "ground_state": {"method": "r²SCAN", "program": "our DFT code", "energy_above_hull_meV_per_atom": 116, "magnetic_order": "none"}, "notes_on_the_results": {"notes": ["Charges from +4 to −2 were calculated, in a supercell of 96 atoms whose images lie 10.8 Å apart. There, at one mean-value k-point, away from Γ, VASP relaxed 23 defect structures with PBEsol, and then, with r²SCAN, the best at each charge that the defect held. A relaxation stops, often at its first step in the second functional, once it is predicted to gain under 4 meV more in the first or 8 meV in the second, and that gain is counted. One that runs out of steps may have up to 50 meV left. The size correction (after Kumagai and Oba) uses a static permittivity of 25 to 27 by axis. Of two sites it is on the one that is lowest at a charge of −2, by 0.95 eV in PBEsol. Its other charges were started only there, and on another site its levels may differ.", "Aligned by the mean electrostatic potential, HSE06's valence-band top lies 0.70 eV below r²SCAN's, and its conduction-band bottom 0.35 eV above r²SCAN's, whose gap is 3.93 eV with the supercell's settings. These values leave out spin–orbit coupling, which narrows the ground state's gap by 0.05 eV. Unless it is said below, a deep level stays put while those edges move, so its depth changes by that edge's shift.", "The formation energies and levels are from single points in our DFT code with r²SCAN, at the same k-point, on the structures that VASP relaxed: the perfect cell's and the defect's at charges of +4, +3, +2, +1, 0, −1 and −2. The elements' energies are our DFT code's too, as the chemical potentials are. The structures, the spins, the orbitals that decide which states count and the relaxation that follows a capture are VASP's. So are r²SCAN's own gap and band edges above.", "The level (+4/+2) takes more than one electron at once (negative U), and there the charge +3 lies 0.15 eV higher.", "At a charge of −2, it has 5 Hf at 2.14 to 2.38 Å and 5 O at 2.58 to 2.74 Å, where O had 5 Hf at 2.15 to 2.56 Å and 5 O at 2.55 to 2.61 Å. At a charge of −1, with one unpaired electron and 68% of the atoms' spin on one C and one Hf, it has 5 Hf at 2.28 to 2.37 Å and 8 O at 2.50 to 2.77 Å, where O had 5 Hf at 2.15 to 2.56 Å and 8 O at 2.55 to 2.77 Å. At a charge of +2, it has 4 O at 1.46 to 2.73 Å and 4 Hf at 2.44 to 2.47 Å, where O had 5 Hf at 2.15 to 2.56 Å and 5 O at 2.55 to 2.61 Å (of which 1 Hf is now 2.70 Å away and 1 O is now 3.03 Å away), and lies 0.5 Å off the site, and 2 O atoms have moved 0.7 Å towards the defect's site. At a charge of +4, it has 4 O at 1.41 to 2.71 Å and 2 Hf at 2.26 Å, where O had 5 Hf at 2.15 to 2.56 Å and 5 O at 2.55 to 2.61 Å (of which 3 Hf are now 3.36 to 4.03 Å away and 2 O are now 3.74 Å away), and lies 1.6 Å off the site.", "At a charge of 0 it or the atoms near it can rearrange, but the best such structure that was found misses being stable by 0.11 eV where it comes nearest: it has 4 O at 1.55 to 2.71 Å and 5 Hf at 2.32 to 2.43 Å, where O had 5 Hf at 2.15 to 2.56 Å and 5 O at 2.55 to 2.61 Å (of which 1 O is now 2.84 Å away), and lies 0.3 Å off the site, and one O atom has moved 0.8 Å towards the defect's site.", "The closed shell at a charge of 0 came out unstable beside a stable open one, from whose structure it wasn't started. So a lower form or spin of it may have been missed, and its energy and levels aren't settled. That charge may be the lowest in mid-gap, so the energy there isn't settled.", "These numbers aren't settled, and are only for information. With the Fermi level at the valence-band top, the formation energy came out at 4.15 eV at a charge of 0. Counted from the valence-band top, the runs put the level (+2/−1) at 2.79 eV. In mid-gap the formation energy came out at 3.45 eV.", "O₂ is taken as no richer than at 1000 K and 1 bar, and all else is at 0 K. With the Fermi level near enough to the valence-band top its energy is below zero, so it would form until it had pushed the Fermi level back.", "With two or more holes, this defect may have a lower structure than the search found, since the atoms around it can then bond or move in more ways than were tried. So the values that this is likeliest to change aren't given, and the others are for the structures that were found.", "The remaining notes are on the crystal's structure and ground state.", "The crystal lies 116 meV per atom above another structure of this formula, a measured one (COD 1528988) in space group P2_1/c."]}, "run_times": {"this_property": ["Our DFT code, r²SCAN single point (12 atoms, 72 k-points): 4 s on 4 vCPUs (Intel Xeon 6975P-C).", "Our DFT code, HSE06 single point (12 atoms, 54 k-points): 21 s on 16 vCPUs (AMD EPYC).", "Our DFT code, r²SCAN single point with band energies (12 atoms, 250 k-points, bands at 4 k-points): 8 s on 4 vCPUs (AMD EPYC 9R45).", "Our DFT code, r²SCAN DFPT Γ-point phonons, permittivity and Born charges with their ground state (12 atoms, 72 k-points, further k-points of its own for the field's response): 21 s on 16 vCPUs (AMD EPYC).", "pydefect, finite-size charge corrections, 27 runs: 2 to 3 s each on 4 vCPUs, summing to 57 s.", "Our DFT code, r²SCAN single point, 8 runs (96 atoms, 1 k-point): from 43 s (charged cell) to 90 s (spin-polarised, charged cell) on 4 vCPUs (Intel Xeon), summing to 8.1 min.", "Its runs, timed or not, include those on the perfect crystal, and any on an element, but not those behind its hull of competing phases."]}}